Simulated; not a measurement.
{"formula": "Lu5In3", "space_group": "P6_3/mcm", "property": "relaxed structure and ground state", "method": {"name": "r²SCAN+D4", "program": "dft", "in_general": "The crystal is relaxed with density functional theory in a plane-wave PAW code, using r²SCAN+D4, with spin. That is r²SCAN, a meta-GGA functional, with the D4 correction for dispersion forces. DFT starts from a learned potential's guess (PET-MAD or PET-OMat) where that lies near the starting structure, and from the starting structure too where the guess goes far. A few collinear magnetic orders are tried wherever a moment survives, and the relaxation keeps the starting symmetry unless such an order lowers it. All this is at 0 K, for perfectly ordered crystals, without zero-point energy, spin–orbit coupling or a Hubbard U. D4 adds an attraction between pairs of atoms, whose strength goes by their elements, their numbers of neighbours and their estimated charges, and a term for triples. For many elements the pairs' strength can change abruptly with the number of neighbours, which put steps of up to 40 meV per atom in the energies of their measured crystals as we scaled the cells. Such steps turned up with Be, Na, Mg, K, Ca, Cr, Mn, Fe, Co, Ni, Rb, Sr, Tc, Ru, Pd, In, Sn, Cs, Ba, Eu, Re, Os, Tl and Pb, though seldom with some of them. Smaller ones, of up to about 7 meV per atom, also turned up with some of the other elements, most often Mo and W."}, "notes": ["The dispersion term of r²SCAN+D4 can change abruptly with an atom's number of neighbours. As we scaled measured crystals' cells, this put steps of up to 8 meV per atom in the energies of some with In. We didn't check this crystal or its elements' references for such a step. One could make its cell and energy wrong."], "structure": {"cell": {"a": 8.802, "c": 6.352}, "sites": [["Lu", "4d", "1/3", "2/3", 0], ["Lu", "6g", 0.2366, 0, 0.25], ["In", "6g", 0.5989, 0, 0.25]], "relaxed_in": "r²SCAN+D4", "starting_structure": "a calculated one from the Materials Project", "before_relaxation": {"space_group": "P6_3/mcm", "cell": {"a": 8.863, "c": 6.501}, "sites": [["Lu", "4d", "1/3", "2/3", 0], ["Lu", "6g", 0.2491, 0, 0.25], ["In", "6g", 0.6073, 0, 0.25]]}}, "values": {"volume_Å3_per_atom": 26.64, "density_g_per_cm3": 9.5, "formation_energy_eV_per_atom": -0.449, "band_gap_eV": 0.0, "magnetic_order": "none"}, "notes_on_the_results": {"notes": ["Relaxed Lu₅In₃: space group P6_3/mcm, 16 atoms in the primitive cell, 26.64 Å³ per atom, 9.50 g/cm³", "Neighbours: Lu1 has 6 In at 3.12 Å and 8 Lu (2 at 3.18 and 6 at 3.79 Å). Lu2 has 5 In (2 at 3.07, 1 at 3.19 and 2 at 3.49 Å) and 10 Lu (2 at 3.61, 4 at 3.79 and 4 at 3.80 Å). In has 9 Lu at 3.07 to 3.49 Å and 2 In at 3.62 Å.", "Formation energy: −0.449 eV per atom, from hcp Lu (space group P6_3/mmc, ferromagnetic in r²SCAN+D4, unlike the real metal; the moments lower it by about 25 meV per atom) and fcc In (space group Fm-3m, not its usual form).", "Magnetism: no moments. No lower state came from starting with parallel or opposed spins.", "Band gap (r²SCAN+D4): none, so it is a metal. The density of states at the Fermi level, averaged over about 0.1 eV, is 1.02 per eV per atom."]}, "run_times": {"this_calculation": ["r²SCAN+D4 single point, 8 runs (16 atoms): from 13 s (96 k-points, light settings) to 71 s (36 k-points, spin-polarised) on 4 vCPUs (AMD EPYC), summing to 5.5 min.", "r²SCAN+D4 single point, 9 runs (spin-polarised, light settings): from 34 s (16 atoms, 96 k-points) to 95 s (32 atoms, 48 k-points) on 16 vCPUs, summing to 9.2 min.", "r²SCAN+D4 relaxation (16 atoms, 150 k-points, 5 steps): 38 s on 16 vCPUs (Intel Xeon).", "r²SCAN+D4 single point with band energies (16 atoms, 150 k-points, bands at 78 k-points): 14 s on 16 vCPUs (AMD EPYC).", "Together these used 3.1 vCPU-hours."]}}